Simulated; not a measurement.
{"formula": "MgB2", "space_group": "P6/mmm", "property": "thermal expansion", "method": {"name": "the quasi-harmonic approximation to first order (Grüneisen's relation), by finite displacements in r²SCAN", "program": "The DFT code for the forces and stresses, with our own scripts for the phonons and their sums", "known_error": "In our test of r²SCAN on 24 metals, mostly elements, the mean coefficient near 300 K was typically 10% from the measured one, and nine in ten were within 27%, while along an axis r²SCAN and PBEsol differed by up to 7 × 10⁻⁶/K in seven metals, and by 17 in a layered one."}, "notes": ["The phonons are frozen waves at 4 special wavevectors, in supercells of up to 12 atoms, with the crystal pulled and pushed by up to 0.8%.", "The modes and the stiffness are kept as at 0 K, so above 300 K a real crystal's coefficient usually rises further than these do.", "The full quasi-harmonic approximation, which lets the crystal soften as it swells and here, as a simplification, takes each frequency as a straight line in the strain, is no surer than the first order.", "In our test, a finer set of wavevectors typically moved the Grüneisen parameter of a group of modes by under 0.1, but by up to 0.4, and its mean frequency by up to 6%.", "The listed modes are at the volume of 0 K, and their Grüneisen parameters are for pressure from all sides. A single mode's is less sure than a group's, above all at a low frequency.", "In a metal the axes are much less sure than their mean.", "Left out are defects, melting and other changes of phase, and any anharmonicity beyond the modes' shift with strain.", "A mean coefficient is over the directions, and at one temperature unless a range is named. The bulk moduli are Reuss's bound. Those at 0 and 300 K are the static lattice's at those temperatures' volumes, so they have only the softening that comes from swelling. The modes are grouped by frequency, and their Grüneisen parameters are weighted by heat capacity. Those, the thermal pressures and any compliances are at the volume of 0 K with zero-point motion, and the mean coefficient is the thermal pressure over three times the modulus there.", "Wavevectors q are in the reciprocal axes of the conventional cell."], "caution": "Some of these results are doubtful; see the notes after them.", "values": {"mean_linear_expansion_at_300_K_1e-6_per_K": 8.8, "expansion_by_axis_at_300_K_1e-6_per_K": {"a": 6.5, "b": 6.5, "c": 13.4}, "thermal_pressure_by_axis_at_300_K_MPa_per_K": {"a": 3.6, "b": 3.6, "c": 4.0}, "compliances_at_0_K_per_TPa": {"S11 + S12": 2.08, "S13": -0.23, "S33": 3.71}, "mean_linear_expansion_by_temperature_1e-6_per_K": {"100 K": 2.2, "200 K": 6.2, "300 K": 8.8, "400 K": 10.3, "500 K": 11.1, "700 K": 12.0, "1000 K": 12.5, "1300 K": null}, "mean_linear_expansion_from_300_to_1000_K_1e-6_per_K": 11.5, "fully_quasi_harmonic_expansion_at_300_K_1e-6_per_K": 9.1, "mean_gruneisen_parameter_at_300_K": 1.34, "mean_frequency_by_third_of_the_modes_cm-1": {"lowest": 259, "middle": 470, "highest": 706}, "gruneisen_parameter_by_third_of_the_modes": {"lowest": 1.6, "middle": 1.2, "highest": 1.2}, "part_of_mean_expansion_by_third_of_the_modes_1e-6_per_K": {"lowest": 4.5, "middle": 2.6, "highest": 1.7}, "thermal_pressure_at_300_K_MPa_per_K": 3.8, "zero_point_swelling_percent_of_volume": 1.26, "volume_at_300_K_Å3_per_atom": 9.7, "density_at_300_K_g_per_cm3": 2.62, "static_bulk_modulus_GPa": 149, "bulk_modulus_at_0_K_GPa": 143, "bulk_modulus_at_300_K_GPa": 142, "heat_capacity_at_constant_pressure_at_300_K_J_per_K_mol_atoms": 16.6, "specific_heat_at_300_K_J_per_g_K": 1.09, "electrons_part_of_heat_capacity_J_per_K_mol_atoms": 0.2, "calculated_wavevectors": [{"at": "q = (0, 0, 1/4)", "percent_of_zone": 6.2, "modes_as_cm-1_and_gruneisen_parameter": [[122, 2.0], [122, 2.0], [209, 1.56], [307, 1.85], [307, 1.85], [406, 1.83], [482, 2.8], [482, 2.8], [682, 0.59]]}, {"at": "q = (1/4, 0, 1/4)", "percent_of_zone": 37.5, "modes_as_cm-1_and_gruneisen_parameter": [[224, 1.22], [226, 1.5], [287, 1.63], [395, 1.1], [398, 1.67], [515, 1.19], [650, 0.61], [681, 1.73], [730, 1.41]]}, {"at": "q = (1/2, 0, 1/4)", "percent_of_zone": 18.8, "modes_as_cm-1_and_gruneisen_parameter": [[257, 1.54], [263, 2.2], [322, 0.9], [470, 1.08], [475, 0.68], [522, 0.68], [711, 1.59], [734, 1.31], [768, 0.85]]}, {"at": "q = (1/4, 1/4, 1/4)", "percent_of_zone": 37.5, "modes_as_cm-1_and_gruneisen_parameter": [[262, 2.08], [273, 1.4], [307, 1.03], [431, 1.24], [564, 0.64], [580, 0.79], [646, 1.09], [734, 1.57], [794, 1.01]]}]}, "measured": ["The measured bulk modulus is 143.9 GPa, at room temperature, by resonant ultrasound spectroscopy, on a dense polycrystal (Nesterenko and Gu, arXiv:cond-mat/0212585, 2002).", "Another published value of the bulk modulus is 155 ± 10 GPa, at room temperature, by x-ray diffraction under pressure, on a powder (Goncharov et al., arXiv:cond-mat/0104042, 2001).", "Measured: bulk modulus 155 GPa (hexagonal MgB2 (AlB2 type), powder, 300 K, synchrotron x-ray diffraction in diamond anvil cell).", "Measured: bulk modulus 142.5 GPa (ceramic, resonant ultrasound spectroscopy).", "Measured: bulk modulus 147.2 GPa.", "Measured: density 2.57 g/cm³ (hexagonal, 298 K).", "Measured: density 2.57 g/cm³.", "Measured: heat capacity 11.43 cal/(mol K) (293 K).", "Measured: heat capacity 11.43 cal/(mol K), or 15.94 J/(K·mol of atoms) (293 K).", "Measured: heat capacity 15.94 J/(K·mol of atoms) (293 K).", "Measured: linear thermal expansion coefficient 8.1 10⁻⁶/K.", "Measured: linear thermal expansion coefficient 5.4 10⁻⁶/K (in the basal plane, 250 K, neutron powder diffraction).", "Measured: linear thermal expansion coefficient 11.4 10⁻⁶/K (along c, 250 K, neutron powder diffraction).", "Measured: volume 9.68 Å³/atom (diffraction)."], "structure": {"cell": {"a": 3.068, "c": 3.514}, "sites": [["Mg", "1a", 0, 0, 0], ["B", "2d", "1/3", "2/3", 0.5]], "relaxed_in": "r²SCAN", "starting_structure": "a measured one from the Crystallography Open Database"}, "ground_state": {"method": "r²SCAN", "program": "dft", "energy_above_hull_meV_per_atom": 0, "magnetic_order": "none"}, "notes_on_the_results": {"notes": ["The wavevectors were chosen by the learned potentials PET-OMAD and PET-MAD, which give 7.8 and 16.4 × 10⁻⁶/K for the mean coefficient, on structures that the potentials relaxed and DFT didn't. In our tests such a set typically missed a denser one's mean coefficient by 1%, and one time in ten by 4%, and an axis by three times as much.", "By 1300 K its length along an axis has changed by over 1.7%, beyond which this first-order theory isn't trusted. At face value, and if the crystal stays solid, its mean coefficient is 12.8 × 10⁻⁶/K at 1300 K, which isn't counted as a result.", "No mode at these wavevectors has a negative Grüneisen parameter.", "In DFT the crystal has no imaginary mode at the wavevectors that were calculated for these numbers, near the volume that zero-point motion gives it. The electrons are smeared by 0.25 eV, which can hide an instability that comes from states near the Fermi level. The crystal is stable throughout the zone in the learned potentials PET-OMAD, PET-MAD and PET-OMat, on structures that the potentials relaxed and DFT didn't.", "A separate calculation of its harmonic spectrum, by frozen waves, found no imaginary mode at its own wavevectors."]}, "run_times": {"this_property": ["The learned potential PET-OMAD, relaxation, and quasi-harmonic phonons in supercells (3-atom unit cell): 58 s on 4 vCPUs (AMD EPYC).", "The learned potential PET-MAD, relaxation, and quasi-harmonic phonons in supercells (3-atom unit cell): 74 s on 4 vCPUs (AMD EPYC).", "The learned potential PET-OMat, relaxation, and quasi-harmonic phonons in supercells (3-atom unit cell): 59 s on 4 vCPUs (AMD EPYC).", "r²SCAN single point, 10 runs (3 atoms, 5,776 k-points): 5 to 23 s each on 4 vCPUs (Intel Xeon), summing to 2.3 min.", "r²SCAN single point, 36 runs (12 atoms): from 5 s (252 k-points) to 25 s (270 k-points) on 16 vCPUs (Intel Xeon), summing to 7.0 min.", "Together these used 2.2 vCPU-hours."]}}